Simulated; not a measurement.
{"formula": "Sc2S3", "space_group": "P-1", "property": "band gap", "method": {"name": "HSE06, without phonons or spin–orbit coupling, but for the values that name the coupling", "program": "dft", "known_error": "In our tests on 150 semiconductors to which it gave 1 to 4 eV, HSE06 missed the measured gap by 0.3 eV on average, and was up to about 1 eV too narrow in ionic ones."}, "notes": ["Coordinates of k are in the reciprocal axes of the conventional cell."], "caution": "The crystal's structure or ground state is in some doubt; see the notes after the results.", "structure": {"cell": {"a": 6.41, "b": 6.409, "c": 12.266, "alpha": 79.98, "beta": 85.02, "gamma": 60.04}, "sites": [["Sc", "1a", 0, 0, 0], ["Sc", "1g", 0, 0.5, 0.5], ["Sc", "2i", 0.3324, 0.3327, 0], ["Sc", "2i", 0.3329, 0.8409, 0.4778], ["Sc", "2i", 0.3349, 0.7474, 0.7531], ["S", "2i", 0.0086, 0.7069, 0.8806], ["S", "2i", 0.0258, 0.1134, 0.6186], ["S", "2i", 0.3214, 0.4858, 0.6185], ["S", "2i", 0.3335, 0.0309, 0.8806], ["S", "2i", 0.343, 0.6171, 0.1213], ["S", "2i", 0.3467, 0.218, 0.3815]], "relaxed_in": "r²SCAN", "starting_structure": "a guess, made by putting other elements into another crystal's structure, and relaxing or resizing it with learned potentials"}, "values": {"band_gap_eV": 2.22, "gap_type": "indirect", "valence_top_at": "Γ", "conduction_bottom_at": "zone-boundary point k = (0.5, 0.5, 0.5)", "least_direct_gap_eV": 2.85, "least_direct_gap_at": "zone-boundary point k = (0, 0.5, 0.5)", "band_gap_with_spin_orbit_eV": 2.19}, "measured": ["Measured on Sc2S3 (Fddd): band gap 2.8 eV.", "Measured on Sc2S3 (Fddd): band gap 2.53 eV (powder, diffuse reflection spectroscopy)."], "ground_state": {"method": "r²SCAN", "program": "dft", "energy_above_hull_meV_per_atom": 12, "band_gap_eV": 1.59, "magnetic_order": "none"}, "notes_on_the_results": {"notes": ["The gap with spin–orbit coupling is HSE06's, less the 0.03 eV that the coupling takes from the gap in r²SCAN on this structure.", "The remaining notes are on the crystal's structure and ground state.", "The crystal lies 12 meV per atom above another structure of this formula, one from the Materials Project in space group Fddd."]}, "run_times": {"this_property": ["HSE06 single point with band energies (20 atoms, 30 k-points, bands at 9 k-points): 35 s on 32 vCPUs (AMD EPYC).", "r²SCAN+SOC single point with band energies (20 atoms, 24 k-points, with a search for the band edges over many further k-points): 39 s on 16 vCPUs (AMD EPYC).", "Together these used 29 vCPU-minutes.", "Of these, the runs added for a study of the band edges with spin–orbit coupling (methods run: r²SCAN+SOC) used 10 vCPU-minutes.", "A calculation may also rest on runs that weren't added for it."]}}